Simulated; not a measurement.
{"material": "amorphous Ge₁₇Se₅₀Te₃₃", "nominal_atomic_percent": {"Ge": 17.0, "Se": 50.0, "Te": 33.0}, "how_its_cells_were_made": "A learned potential (a NEP) cooled 6 melts of about 100 atoms (starting temperature 1200 K) at 0.7 K/ps, under 0.3 GPa, and another, PET-MAD, annealed them. VASP, in r²SCAN+rVV10 without spin, then relaxed each glass's atoms and volume at 0 K. The melts were cooled under a load, which was chosen to bring six trial glasses near their measured densities. So fast a quench leaves more disorder than a real glass has, and the composition may really crystallise or unmix.", "cell": "Number 2 of 6. One cell's values scatter about the glass's.", "atoms_in_the_cell": {"Ge": 17, "Se": 50, "Te": 33}, "structure": {"method": "A learned potential's quench, last relaxed in r²SCAN+rVV10 by our DFT code.", "cubic_cell_side_angstrom": 14.881, "positions_angstrom": {"Ge": [[0.77, 14.69, 10.52], [4.16, 5.94, 2.28], [13.1, 7.45, 14.7], [1.54, 6.32, 0.07], [8.83, 12.43, 11.68], [14.38, 2.01, 7.95], [4.97, 6.35, 13.7], [0.57, 5.12, 6.7], [13.13, 10.91, 5.82], [3.05, 7.04, 8.29], [13.68, 12.0, 12.33], [3.88, 0.54, 0.81], [3.5, 0.13, 4.41], [4.49, 7.67, 4.84], [1.45, 12.33, 5.24], [10.94, 9.7, 13.04], [11.06, 8.25, 5.36]], "Se": [[9.86, 10.3, 4.85], [12.01, 7.55, 3.28], [12.5, 0.59, 7.81], [2.64, 4.78, 7.81], [4.34, 1.52, 6.15], [14.53, 1.47, 11.77], [2.87, 8.43, 6.38], [2.77, 14.51, 11.78], [3.17, 7.86, 14.17], [0.1, 2.93, 5.86], [9.33, 11.26, 13.69], [9.9, 6.38, 6.23], [0.56, 6.46, 4.76], [0.43, 10.85, 13.63], [0.08, 7.74, 1.26], [12.88, 8.75, 6.79], [1.91, 14.31, 0.34], [3.94, 1.83, 2.81], [4.49, 12.87, 3.98], [5.4, 13.6, 1.18], [1.02, 10.66, 3.59], [4.67, 5.31, 4.5], [7.02, 13.7, 12.58], [13.61, 11.09, 3.49], [3.63, 12.1, 6.11], [13.95, 6.97, 12.52], [1.27, 8.0, 9.58], [12.38, 13.65, 13.48], [1.33, 0.55, 8.35], [14.18, 3.74, 9.62], [12.36, 10.28, 11.26], [10.18, 7.33, 8.73], [6.5, 8.75, 5.45], [4.7, 2.05, 14.07], [3.73, 8.25, 2.66], [10.17, 7.57, 12.31], [14.81, 12.01, 7.02], [8.21, 10.76, 10.09], [10.34, 13.96, 10.81], [1.16, 14.55, 4.47], [0.23, 5.11, 13.37], [11.06, 12.01, 6.1], [5.99, 5.5, 0.82], [13.69, 5.59, 8.21], [6.65, 7.57, 12.61], [5.2, 4.58, 10.35], [14.33, 12.78, 10.19], [12.07, 9.54, 0.22], [3.79, 4.87, 12.22], [2.35, 4.62, 1.47]], "Te": [[4.93, 10.3, 10.15], [2.16, 2.15, 12.21], [2.19, 10.41, 9.61], [13.17, 5.44, 4.1], [6.68, 12.31, 8.72], [11.35, 5.56, 0.56], [4.75, 0.35, 8.4], [10.5, 1.57, 0.14], [8.77, 5.48, 9.53], [6.82, 5.14, 7.41], [7.43, 13.41, 5.65], [7.92, 3.34, 5.63], [5.24, 7.15, 9.76], [14.78, 1.13, 1.1], [7.23, 2.07, 14.83], [8.91, 14.13, 7.97], [7.78, 8.37, 3.28], [11.97, 0.34, 4.05], [10.08, 13.95, 2.45], [12.36, 2.47, 2.31], [8.48, 0.94, 12.6], [6.0, 10.22, 14.78], [7.24, 1.41, 8.78], [10.22, 3.09, 9.22], [2.69, 11.2, 12.46], [9.06, 5.12, 3.87], [8.68, 6.88, 14.24], [11.52, 3.66, 13.41], [7.53, 10.86, 2.08], [10.81, 2.11, 6.55], [13.42, 13.64, 0.93], [7.84, 0.23, 3.51], [3.72, 11.75, 0.49]]}}, "density": {"method": "The volume that VASP's r²SCAN+rVV10 gave after the learned potential's quench.", "known_error": "It was about 4% under the measured density in 32 chalcogenide glasses and films.", "g_per_cm3": 4.73}, "thermal_conductivity": {"method": "Calculated by the harmonic theory of Allen and Feldman, in r²SCAN+rVV10 without spin, by our plane-wave PAW DFT code. That relaxed the cell's atoms again at its volume, to 0.003 eV/Å, and found its force constants by perturbation theory, at 300 eV and Γ. They were interpolated to 4×4×4 wavevectors, with the long-ranged forces of the Born charges. A mode's diffusivity sums its couplings to the others by the heat flux, and we gave that sum's delta function a Gaussian's standard deviation of 0.32 meV, which is four spacings of the lower half of the modes. The modes have Bose–Einstein statistics, and the structure is frozen at every temperature. Anharmonicity, the long free paths of sound waves, any electrons' heat and a film's interfaces are left out.", "known_error": "It usually reads low, and it failed its check on changes. For about 35 chalcogenide glasses and films at room temperature, it gave a median of about 0.75 of the measured value, and 0.6 to 1.15 for eight in ten. Most bulk selenides read about 0.7, as did Ge₂Sb₂Te₅, the best-measured film, while one laboratory's films and two Te-rich glasses mostly read high. It followed the changes among bulk Ge–Ga–Se glasses, but among like tellurides it did worse than assuming none. Other temperatures are unchecked, and many such glasses soften or crystallise below 600 K.", "at_300_k_w_per_m_k": 0.129, "along_x_y_and_z_at_300_k_w_per_m_k": [0.158, 0.108, 0.122], "by_temperature_w_per_m_k": {"100 K": 0.12, "150 K": 0.125, "200 K": 0.127, "250 K": 0.128, "300 K": 0.129, "400 K": 0.13, "500 K": 0.13, "600 K": 0.13}}, "dielectric_response": {"method": "Perturbation theory in r²SCAN+rVV10 by our DFT code, on one shifted k-point, with the ions' part from the harmonic modes at Γ. One soft mode can dominate that part in a cell.", "known_error": "These weren't checked against measurements, and defect levels in a quenched cell's gap can inflate them. In 99 chalcogenide cells the electronic constant was a median 6% above that of a method in VASP, and the static one 9%. In this cell, the program warned that the k-points may be too few for this response.", "electronic_dielectric_constant": 10.0, "static_dielectric_constant": 18.1, "mean_born_charges_e": {"Ge": 2.6, "Se": -1.19, "Te": 0.46}}, "run_times": ["r²SCAN+rVV10 relaxation, perturbation theory with a field and Allen–Feldman sums in our DFT code (100 atoms): 2,939 s on 16 vCPUs (AMD EPYC)."]}